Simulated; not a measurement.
{"formula": "BaHgSe2", "space_group": "Pmc2_1", "property": "point defect", "of": {"defect": "interstitial H"}, "method": {"name": "r²SCAN+rVV10 supercell at one k-point, searched from several starting structures in PBEsol, corrected for its size, and set against HSE06's band edges", "program": "VASP 6.6.1, with our DFT code for the band edges and the permittivity, and pydefect 0.10.1 for the correction", "known_error": "Hydrogen's levels were 0.07 eV from measured ones on average in eight semiconductors; formation energies were 0.5 eV off for Schottky and Frenkel pairs, nearly all in halides, and a like calculation of neutral oxygen vacancies was 0.8 eV off."}, "notes": ["Charges from +1 to −1 were calculated, in a supercell of 64 atoms whose images lie 11.6 Å apart. There, at one mean-value k-point, away from Γ, VASP relaxed eleven defect structures with PBEsol, and then, with r²SCAN+rVV10, the best at each charge that the defect held. A relaxation stops, often at its first step in the second functional, once it is predicted to gain under 4 meV more in the first or 8 meV in the second, and that gain is counted. One that runs out of steps may have up to 50 meV left. The size correction (after Kumagai and Oba) uses a static permittivity of 13.6 to 16.4 by axis.", "H₂ is taken as no richer than at 1000 K and 1 bar, and all else is at 0 K.", "Only its likeliest places were calculated, so a lower one may have been missed. Only the nearest neighbours are listed, so longer bonds may be left out.", "The remaining notes are on the crystal's structure and ground state.", "Without spin–orbit coupling, a narrow gap in r²SCAN+rVV10 of a compound of Sb, Te, Hg or Tl can be too wide as well as too narrow."], "structure": {"cell": {"a": 4.374, "b": 14.906, "c": 7.608}, "sites": [["Ba", "2a", 0, 0.1012, 0], ["Ba", "2a", 0, 0.3916, 0.3201], ["Hg", "2b", 0.5, 0.1433, 0.5066], ["Hg", "2b", 0.5, 0.3515, 0.8395], ["Se", "2a", 0, 0.2263, 0.621], ["Se", "2b", 0.5, 0.0164, 0.2755], ["Se", "2b", 0.5, 0.2603, 0.1116], ["Se", "2b", 0.5, 0.4701, 0.6113]], "relaxed_in": "r²SCAN+rVV10", "starting_structure": "a measured one from the Crystallography Open Database"}, "values": {"host_band_gap_eV": 1.56, "stable_charges": [1, -1], "transition_levels": [{"charges": "+1/-1", "above_valence_band_eV": 1.21, "below_conduction_band_eV": 0.36}], "formation_energy_with_fermi_level_at_valence_band_top_eV": {"+1": 0.21, "-1": 2.62}, "formation_energy_with_fermi_level_in_mid_gap_eV": 0.99, "growth_for_these_energies": {"favours_the_defect": "most", "chemical_potentials_from_elements_at_0_K_eV": {"H": -0.71}, "in_equilibrium_with": ["H₂ gas at 1000 K and 1 bar"]}}, "ground_state": {"method": "r²SCAN+rVV10", "program": "our DFT code", "energy_above_hull_meV_per_atom": 0, "magnetic_order": "none"}, "notes_on_the_results": {"notes": ["Aligned by the mean electrostatic potential, HSE06's valence-band top lies 0.25 eV below r²SCAN+rVV10's, and its conduction-band bottom 0.16 eV above r²SCAN+rVV10's, whose gap is 1.15 eV with the supercell's settings. These values leave out spin–orbit coupling, which narrows the ground state's gap by 0.08 eV. Unless it is said below, a deep level stays put while those edges move, so its depth changes by that edge's shift.", "The level (+1/−1) takes more than one electron at once (negative U), and there the charge 0 lies 0.34 eV higher by a hydrogen-like estimate.", "At a charge of +1, it has 1 Se at 1.50 Å. At a charge of −1, it has 2 Hg at 2.02 to 2.05 Å and 2 Ba at 2.82 to 2.88 Å."]}, "run_times": {"this_property": ["Our DFT code, r²SCAN single point, 2 runs (16 atoms): 19 s (24 k-points) and 53 s (80 k-points) on 4 vCPUs (AMD EPYC).", "Our DFT code, r²SCAN single point with band energies (16 atoms, 24 k-points, bands at 44 k-points): 22 s on 16 vCPUs (Intel Xeon).", "Our DFT code, r²SCAN single point with band energies, 2 runs (16 atoms, 24 k-points): 22 s (bands at 7 k-points) and 26 s (bands at 8 k-points) on 4 vCPUs (AMD EPYC).", "Our DFT code, HSE06 single point with band energies (16 atoms, 30 k-points, bands at 2 k-points): 3.6 min on 32 vCPUs (Intel Xeon).", "Our DFT code, r²SCAN single point with band energies (16 atoms, 40 k-points, bands at 4 k-points): 28 s on 4 vCPUs (AMD EPYC).", "Our DFT code, r²SCAN DFPT Γ-point phonons, permittivity and Born charges with their ground state (16 atoms, 60 k-points, 180-point k-mesh for the density and further k-points of its own for the field's response): 4.5 min on 16 vCPUs (AMD EPYC).", "pydefect, finite-size charge corrections, 11 runs: 2 to 3 s each on 4 vCPUs (AMD EPYC), summing to 23 s.", "Its runs, timed or not, include those on the perfect crystal, and any on an element, but not those behind its hull of competing phases."]}}